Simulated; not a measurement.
{"material": "Fe(110) on LiAlO₂(100) (γ-LiAlO₂ structure)", "family": "metal films on oxides and halides", "design": {"metal": "Fe(110)", "substrate": "LiAlO2(100)"}, "interface": "Fe(110) on LiAlO₂(100) (γ-LiAlO₂ structure)", "metal_structure": "bcc", "model": "A clean film on a clean face, at 0 K. It is strained to a common cell with at least six of its atoms to a layer, and never to a smaller one or a multiple of that, even where the two lattices match, so it usually meets the face at many different sites. The work of adhesion is the work to part them, or twice the metal's surface energy if that is less. The contact angle follows from it by the Young–Dupré equation.", "method": "r²SCAN+rVV10 with PAW, in the DFT code. The learned potential PET-MAD searched for the face's reconstruction and the film's placing, and DFT relaxed the lowest that it found, with the ceramic's lower half held and the film's outer layers rigid. There is no dipole correction. The search had left different reconstructions on the slab's top and its underside, and the film was laid on each. The first is the top's, and the second is the underside's, copied to the top. The work is counted from the more stable interface, which is the second, to the lower of the two bare slabs and of the two free films. The structures, the distances and the work before the sides relax are that interface's. The ceramic's surface energy is that of a slab with the lower of those two reconstructions on both sides, by r²SCAN+rVV10, with its own PAW datasets and a smooth cutoff centred on 540 eV. Each material's crystal, the ceramic's surface energy and the metal's were calculated once beforehand, and aren't among this design's timed runs. The crystals are from the DFT code, and a surface energy whose method isn't given above is from the DFT code.", "check_against_measurements": {"summary": "The work of adhesion was compared with published wetting, mostly read at second hand (Harding 1970, Ogino 1973, Li 1992, Gladkikh 2015, and others). Nearly all is of liquid drops, whose works were divided by 0.78, the median ratio of the liquids' measured tensions to the calculated surface energies. On 46 pairs, changes were 0.73 J/m² off, against 0.84 for predicting none, but changes of substrate alone were no better than predicting none, and Fe, Co and Ni on silica came out about 1 J/m² too low. So the least change is supported only for a change of metal. A single contact angle, fitted to all pairs, does better, at 0.60. Pairs that reacted in the laboratory were left out, though some are allowed here, such as Ti on MgO. The angle was not scored, and the height and the barrier are unchecked. Three pairs that were found later, on Y₂O₃ and BaTiO₃, were missed by 0.4 to 0.6 J/m², and leave those figures nearly as they are. Only 16 of the listed crystals were compared, so the rest are unchecked, as are films of Sb, Bi and compounds.", "properties": {"work of adhesion": {"bar": "missed, with an error in a change of 0.73 J/m² where at most 0.45 was allowed, and 73% of signs right where 80% were needed", "least_change_taken_as_resolved": "0.8 J/m²"}}, "failed": {"a work of adhesion's change between two substrates": "an error in a change of 0.68 J/m², against a bar of 0.45 and 0.60 for predicting no change"}}, "warnings": ["PET-MAD has no spin and distorts iron films, so this placing is little better than random. A defect left in the film can lower the work by about 0.25 J/m².", "The pair was screened for reactions by a potential with no spin, which can miss this metal's."], "caution": "Some of these results are doubtful; see the notes after them.", "work_of_adhesion_J_per_m2": 1.21, "work_to_part_J_per_m2": 1.21, "work_to_part_before_sides_relax_J_per_m2": 2.64, "work_to_part_by_PET_MAD_J_per_m2": null, "given_back_as_sides_relax_J_per_m2": {"film": 0.13, "ceramic": 1.3}, "contact_angle_degrees": 125, "metal_surface_energy_J_per_m2": 2.84, "ceramic_surface_energy_mean_of_both_faces_J_per_m2": 1.15, "first_layer_above_highest_ceramic_atom_angstrom": 1.8, "first_layer_to_nearest_ceramic_atom": {"Fe–O": {"least_angstrom": 2.15, "mean_angstrom": 2.6, "film_atoms": 11, "film_atoms_near_the_least": 6, "near_means_within_angstrom": 0.35}, "Fe–Al": {"least_angstrom": 2.48, "mean_angstrom": 3.03, "film_atoms": 11, "film_atoms_near_the_least": 4, "near_means_within_angstrom": 0.35}, "Fe–Li": {"least_angstrom": 2.55, "mean_angstrom": 3.11, "film_atoms": 11, "film_atoms_near_the_least": 4, "near_means_within_angstrom": 0.35}}, "in_the_top_angstrom_of_a_cell_of_the_bare_face": "4 O, 2 Li and 2 Al, for the reconstruction under the film", "area_angstrom2": 64.1, "film_principal_strains": [0.0224, -0.0107], "angle_as_laid_between_film_shortest_in_plane_bond_and_face_shortest_repeat_degrees": 42.3, "k_mesh": [4, 3, 1], "electron_barrier_with_HSE06_edges_eV": 2.4, "ceramic_HSE06_gap_on_its_mesh_eV": 6.6, "barrier_range_over_the_middle_atoms_eV": 0.59, "barrier_definition": "The bulk's HSE06 conduction edge, lined up on the electrostatic potential at the slab's middle atoms, less the slab's r²SCAN+rVV10 Fermi level. The range is the span of those atoms' line-ups. That span is between single sites of a thin, relaxed slab, and isn't the mean's error. In 173 test designs the innermost atoms alone moved the mean by at most about 0.25 eV.", "crystals": ["LiAlO₂ is indexed in P41212, with a = 5.143 Å, c = 6.233 Å, as DFT relaxed it. It started from the Crystallography Open Database's entry 4002659, which PET-MAD relaxed first."], "structure_relaxed_by_PET_MAD": {"cell_angstrom": [[0.0, 6.233, 0.0], [-10.285, 0.0, 0.0], [0.0, 0.0, 27.108]], "elements": ["O", "O", "Al", "Al", "Li", "Li", "O", "O", "O", "O", "Li", "Li", "Al", "Al", "O", "O", "O", "O", "Al", "Al", "Li", "Li", "O", "O", "O", "O", "Li", "Li", "Al", "Al", "O", "O", "O", "O", "Al", "Al", "Li", "Li", "O", "O", "O", "O", "Li", "Li", "Al", "Al", "O", "O", "O", "O", "Al", "Al", "Li", "Li", "O", "O", "O", "O", "Li", "Li", "Al", "Al", "O", "O", "Fe", "Fe", "Fe", "Fe", "Fe", "Fe", "Fe", "Fe", "Fe", "Fe", "Fe", "Fe", "Fe", "Fe", "Fe", "Fe", "Fe", "Fe", "Fe", "Fe", "Fe", "Fe", "Fe", "Fe", "Fe", "Fe", "Fe", "Fe", "Fe", "Fe", "Fe", "Fe", "Fe", "Fe", "Fe", "Fe", "Fe", "Fe", "Fe", "Fe", "Fe", "Fe", "Fe", "Fe"], "positions_angstrom": [[-1.586, 4.711, 5.5], [-6.729, 4.711, 5.5], [-3.351, 1.472, 5.856], [-8.494, 1.472, 5.856], [-3.371, 4.626, 5.553], [-8.514, 4.626, 5.553], [-1.681, 1.396, 5.662], [-6.823, 1.396, 5.662], [-4.282, 0.061, 5.994], [-9.425, 0.061, 5.994], [-0.928, 3.12, 5.992], [-6.071, 3.12, 5.992], [-0.912, 6.111, 6.153], [-6.055, 6.111, 6.153], [-4.086, 2.955, 6.252], [-9.229, 2.955, 6.252], [-1.026, 6.112, 7.959], [-6.168, 6.112, 7.959], [-4.287, 3.137, 8.02], [-9.43, 3.137, 8.02], [-4.254, 6.19, 8.099], [-9.396, 6.19, 8.099], [-0.87, 3.225, 8.186], [-6.012, 3.225, 8.186], [-3.424, 4.545, 8.563], [-8.567, 4.545, 8.563], [-1.612, 1.558, 8.671], [-6.755, 1.558, 8.671], [-1.671, 4.675, 8.729], [-6.813, 4.675, 8.729], [-3.638, 1.688, 8.777], [-8.781, 1.688, 8.777], [-1.496, 4.788, 10.483], [-6.644, 4.804, 10.487], [-3.462, 1.54, 10.547], [-8.585, 1.557, 10.546], [-3.504, 4.651, 10.638], [-8.629, 4.671, 10.646], [-1.706, 1.433, 10.679], [-6.837, 1.434, 10.694], [-4.276, 0.115, 11.175], [-9.416, 0.137, 11.15], [-0.919, 3.109, 11.192], [-6.094, 3.13, 11.222], [-0.883, -0.002, 11.248], [-6.035, -0.004, 11.296], [-4.043, 2.936, 11.447], [-9.148, 2.956, 11.456], [-1.15, 6.118, 12.978], [-6.3, 6.139, 13.037], [-4.313, 3.074, 13.199], [-9.421, 3.129, 13.207], [-9.425, 0.072, 13.33], [-4.279, -0.005, 13.359], [-0.899, 3.242, 13.183], [-6.073, 3.301, 13.202], [-3.426, 4.484, 13.786], [-8.639, 4.626, 13.751], [-1.721, 1.56, 13.673], [-6.894, 1.618, 13.732], [-1.658, 4.687, 13.851], [-6.848, 4.731, 13.954], [-3.738, 1.685, 14.181], [-8.849, 1.781, 14.225], [-1.162, 5.59, 16.078], [-2.608, 7.76, 16.024], [-4.538, 5.939, 16.218], [-3.16, 10.259, 15.851], [-4.91, 8.287, 15.855], [-6.858, 6.55, 16.05], [-6.306, 10.447, 16.289], [-8.155, 8.697, 16.061], [-10.054, 7.36, 15.846], [-8.898, 11.167, 15.818], [-0.773, 9.548, 16.021], [-0.041, 4.718, 17.764], [-1.114, 7.072, 17.803], [-2.868, 5.372, 17.733], [-2.179, 9.27, 17.762], [-4.062, 7.543, 17.818], [-5.947, 5.851, 17.904], [-4.62, 9.848, 17.7], [-6.522, 8.27, 17.642], [-8.662, 6.471, 17.641], [-7.918, 10.367, 17.779], [-9.659, 8.68, 17.757], [-1.469, 5.648, 19.589], [-2.404, 7.914, 19.589], [-4.274, 6.214, 19.589], [-3.339, 10.181, 19.589], [-5.209, 8.481, 19.589], [-7.079, 6.781, 19.589], [-6.144, 10.747, 19.589], [-8.014, 9.047, 19.589], [-9.884, 7.348, 19.589], [-8.95, 11.314, 19.589], [-0.534, 9.614, 19.589], [-0.067, 5.364, 21.608], [-1.002, 7.631, 21.608], [-2.872, 5.931, 21.608], [-1.937, 9.897, 21.608], [-3.807, 8.197, 21.608], [-5.677, 6.498, 21.608], [-4.742, 10.464, 21.608], [-6.612, 8.764, 21.608], [-8.482, 7.064, 21.608], [-7.547, 11.031, 21.608], [-9.417, 9.331, 21.608]]}, "structure_relaxed_by_DFT": {"cell_angstrom": [[0.0, 6.233, 0.0], [-10.285, 0.0, 0.0], [0.0, 0.0, 27.108]], "elements": ["O", "O", "Al", "Al", "Li", "Li", "O", "O", "O", "O", "Li", "Li", "Al", "Al", "O", "O", "O", "O", "Al", "Al", "Li", "Li", "O", "O", "O", "O", "Li", "Li", "Al", "Al", "O", "O", "O", "O", "Al", "Al", "Li", "Li", "O", "O", "O", "O", "Li", "Li", "Al", "Al", "O", "O", "O", "O", "Al", "Al", "Li", "Li", "O", "O", "O", "O", "Li", "Li", "Al", "Al", "O", "O", "Fe", "Fe", "Fe", "Fe", "Fe", "Fe", "Fe", "Fe", "Fe", "Fe", "Fe", "Fe", "Fe", "Fe", "Fe", "Fe", "Fe", "Fe", "Fe", "Fe", "Fe", "Fe", "Fe", "Fe", "Fe", "Fe", "Fe", "Fe", "Fe", "Fe", "Fe", "Fe", "Fe", "Fe", "Fe", "Fe", "Fe", "Fe", "Fe", "Fe", "Fe", "Fe", "Fe", "Fe"], "positions_angstrom": [[-1.586, 4.711, 5.5], [-6.729, 4.711, 5.5], [-3.351, 1.472, 5.856], [-8.494, 1.472, 5.856], [-3.371, 4.626, 5.553], [-8.514, 4.626, 5.553], [-1.681, 1.396, 5.662], [-6.823, 1.396, 5.662], [-4.282, 0.061, 5.994], [-9.425, 0.061, 5.994], [-0.928, 3.12, 5.992], [-6.071, 3.12, 5.992], [-0.912, 6.111, 6.153], [-6.055, 6.111, 6.153], [-4.086, 2.955, 6.252], [-9.229, 2.955, 6.252], [-1.026, 6.112, 7.959], [-6.168, 6.112, 7.959], [-4.287, 3.137, 8.02], [-9.43, 3.137, 8.02], [-4.254, 6.19, 8.099], [-9.396, 6.19, 8.099], [-0.87, 3.225, 8.186], [-6.012, 3.225, 8.186], [-3.424, 4.545, 8.563], [-8.567, 4.545, 8.563], [-1.612, 1.558, 8.671], [-6.755, 1.558, 8.671], [-1.671, 4.675, 8.729], [-6.813, 4.675, 8.729], [-3.638, 1.688, 8.777], [-8.781, 1.688, 8.777], [-1.503, 4.784, 10.481], [-6.646, 4.791, 10.48], [-3.457, 1.536, 10.547], [-8.594, 1.55, 10.545], [-3.493, 4.64, 10.66], [-8.631, 4.654, 10.649], [-1.703, 1.424, 10.686], [-6.843, 1.426, 10.685], [-4.277, 0.111, 11.162], [-9.416, 0.121, 11.146], [-0.934, 3.117, 11.226], [-6.083, 3.121, 11.215], [-0.891, -0.017, 11.266], [-6.038, -0.016, 11.279], [-4.036, 2.922, 11.45], [-9.167, 2.947, 11.444], [-1.12, 6.119, 12.999], [-6.298, 6.132, 13.012], [-4.31, 3.099, 13.202], [-9.425, 3.108, 13.199], [-9.384, 0.052, 13.211], [-4.262, 0.036, 13.276], [-0.894, 3.271, 13.22], [-6.071, 3.294, 13.18], [-3.44, 4.534, 13.74], [-8.621, 4.586, 13.775], [-1.733, 1.578, 13.629], [-6.916, 1.596, 13.613], [-1.668, 4.717, 13.924], [-6.823, 4.726, 13.945], [-3.771, 1.756, 14.271], [-8.846, 1.734, 14.176], [-1.438, 5.579, 16.263], [-2.486, 7.769, 16.065], [-4.347, 6.058, 16.112], [-3.334, 10.14, 15.96], [-5.23, 8.338, 15.987], [-7.036, 6.53, 16.164], [-6.124, 10.556, 16.291], [-7.954, 8.809, 15.996], [-9.933, 7.269, 15.924], [-8.977, 11.124, 15.876], [-0.67, 9.538, 16.127], [-0.04, 5.197, 18.084], [-1.01, 7.49, 18.062], [-2.9, 5.8, 18.116], [-1.976, 9.745, 18.097], [-3.838, 8.045, 18.055], [-5.7, 6.331, 18.122], [-4.714, 10.293, 18.12], [-6.628, 8.596, 18.065], [-8.52, 6.909, 18.041], [-7.617, 10.86, 18.089], [-9.436, 9.16, 18.028], [-1.492, 5.461, 20.097], [-2.427, 7.728, 20.097], [-4.297, 6.028, 20.097], [-3.362, 9.994, 20.097], [-5.232, 8.294, 20.097], [-7.102, 6.595, 20.097], [-6.167, 10.561, 20.097], [-8.037, 8.861, 20.097], [-9.907, 7.161, 20.097], [-8.972, 11.128, 20.097], [-0.557, 9.428, 20.097], [-0.089, 5.178, 22.116], [-1.024, 7.444, 22.116], [-2.894, 5.745, 22.116], [-1.959, 9.711, 22.116], [-3.829, 8.011, 22.116], [-5.699, 6.311, 22.116], [-4.764, 10.278, 22.116], [-6.634, 8.578, 22.116], [-8.504, 6.878, 22.116], [-7.57, 10.844, 22.116], [-9.44, 9.144, 22.116]]}, "notes_on_the_results": {"warnings": ["The ceramic's top, from which the height is taken, is at its highest O, and 0.54 Å above the bare face's. Of the atoms in its outer 1 Å, 4 of 8 O have risen by 0.17 to 0.54 Å and 4 of 4 Al have risen by 0.11 to 0.59 Å. The rest have kept their heights within 0.1 Å.", "The film lies on a reconstruction that, when bare, is 0.44 J/m² above the other. The work to part assumes that the face has time to rebuild as it's bared, and would be 1.65 J/m² if it hadn't. A film that is laid cold may stay on the lower reconstruction, where it takes 0.81 J/m² to part.", "The face's reconstructions come from short searches, so the film or the bare face may prefer yet another."], "why_null": "work_to_part_by_PET_MAD_J_per_m2 wasn't calculated for the slabs that give the work to part."}, "run_times": ["search of a film's placings with PET-MAD (108 atoms): 200 s on 16 vCPUs (AMD EPYC).", "r²SCAN+rVV10 relaxation of a slab (108 atoms): 1,202 s on 60 vCPUs (Intel Xeon).", "r²SCAN+rVV10 relaxation of a slab, 5 runs (44 to 64 atoms): 39 to 392 s each on 16 vCPUs (AMD EPYC, Intel Xeon).", "r²SCAN+rVV10 single point of a bare slab, 2 runs (64 atoms): 13 to 25 s each on 16 vCPUs (AMD EPYC, Intel Xeon).", "r²SCAN+rVV10 single point of a bare film, with spin, in the DFT code, 2 runs (44 atoms): 69 to 83 s each on 16 vCPUs (AMD EPYC).", "r²SCAN+rVV10 single point of a joined cell, with spin, in the DFT code, 2 runs (108 atoms): 322 to 347 s each on 16 vCPUs (Intel Xeon).", "r²SCAN+rVV10 single point of a crystal (16 atoms): 6 s on 16 vCPUs (Intel Xeon).", "HSE06 single point of a crystal (16 atoms): 14 s on 16 vCPUs (Intel Xeon).", "search of a film's placings with PET-MAD (108 atoms): 123 s on 16 vCPUs (AMD EPYC).", "r²SCAN+rVV10 relaxation of a joined cell, with spin, in the DFT code (108 atoms): 2,314 s on 16 vCPUs (Intel Xeon).", "r²SCAN+rVV10 relaxation of a bare slab, 2 runs (64 atoms): 117 to 312 s each on 16 vCPUs (Intel Xeon).", "r²SCAN+rVV10 relaxation of a bare film, with spin, in the DFT code, 4 runs (44 atoms): 309 to 938 s each on 16 vCPUs (AMD EPYC, Intel Xeon)."]}